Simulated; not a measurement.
{"formula": "BaCaTe2", "space_group": "P6_3/mmc", "property": "refractive index and optical absorption", "method": {"name": "r²SCAN+rVV10 by independent particles, moved to HSE06's gap, without excitons, local fields, phonons or spin–orbit coupling", "program": "dft", "known_error": "In our tests on 54 crystals with direct gaps over 1.2 eV, it missed the refractive index measured below the gap by 3% on average, while Abbe numbers were about a quarter too high, and absorption near the edge was often only half the measured."}, "notes": ["If p, d or f levels of Te form a band edge, spin–orbit coupling mixes them, which can shrink the spread between polarisations.", "The onsets share the error of HSE06's gap. In our tests on 150 semiconductors to which it gave 1 to 4 eV, HSE06 missed the measured gap by 0.3 eV on average, and was up to about 1 eV too narrow in ionic ones.", "Coordinates of k are in the reciprocal axes of the conventional cell.", "The remaining notes are on the crystal's structure and ground state.", "The gap in r²SCAN+rVV10 is typically 20 to 30% too narrow, by our tests.", "With spin–orbit coupling a gap in r²SCAN+rVV10 is usually too narrow, so it needn't be nearer the real one than the gap without."], "caution": "Some of these results are doubtful; see the notes after them.", "values": {"refractive_index_at_long_wavelengths": 2.4, "electronic_permittivity": 5.76, "refractive_index_at_589_nm": 2.6, "refractive_index_at_589_nm_by_polarisation": {"across c": 2.55, "along c": 2.71}, "birefringence_at_long_wavelengths": 0.086, "birefringence_at_589_nm": 0.157, "abbe_number": null, "onset_of_direct_absorption_at_1_per_μm_eV": 2.86, "onset_above_band_gap_eV": 0.83, "onset_of_direct_absorption_at_10_per_μm_eV": 3.06, "direct_absorption_at_589_nm_per_μm": 0, "efficiency_of_an_ideal_solar_cell_0.5_μm_thick_by_direct_absorption_percent": 4.1}, "structure": {"cell": {"a": 4.653, "c": 15.819}, "sites": [["Ba", "2c", "1/3", "2/3", 0.25], ["Ca", "2a", 0, 0, 0], ["Te", "4f", "1/3", "2/3", 0.6113]], "relaxed_in": "r²SCAN+rVV10", "starting_structure": "a calculated one from the Alexandria database"}, "ground_state": {"method": "r²SCAN+rVV10", "program": "dft", "energy_above_hull_meV_per_atom": 52, "magnetic_order": "none"}, "notes_on_the_results": {"notes": ["Every transition is moved up by 0.47 eV, which makes the least direct gap 2.86 eV, as in HSE06. The band gap in HSE06 is 2.03 eV, and without phonons nothing is absorbed between the two.", "The transition across r²SCAN+rVV10's least direct gap, at a point near k = (0.33, 0, 0), is allowed: its Kane energy 2|p|²/m is 1.05 eV, as a mean over polarisations (0.00 across c and 3.2 along c).", "Some polarisation reaches 1 per μm at 2.86 eV, and at 3.01 eV all of them do, a spread of 0.15 eV. By axis, it is first reached at 3.01 eV across c and 2.86 eV along c.", "Up to 10 eV, the mean ε₂, smoothed by 0.1 eV, has peaks of 4.8 at 3.6 eV and 10 at 5.9 eV.", "The mean index rises by 0.2116 from 656 to 486 nm, for an Abbe number of 7.6, which doesn't count, since with phonons the crystal would absorb some of that light across its indirect gap.", "Sunlight (AM1.5G) offers 13.8 mA/cm² above the band gap of 2.03 eV, of which a film 500 nm thick on a mirror, with no reflection at its front, absorbs 2.7 by direct transitions. With only the radiative loss of a perfect absorber with that gap, a film's efficiency would be 4.1%. With so indirect a gap a real film also absorbs with a phonon's help, as silicon does, and could be far more efficient.", "Spin–orbit coupling, which is left out, narrows the least direct gap by 0.16 eV, and may move the onsets by as much.", "The remaining notes are on the crystal's structure and ground state.", "Another structure of this formula, one from Alexandria in space group R-3m, lies 27 meV per atom below the crystal."]}, "run_times": {"this_property": ["HSE06 single point with band energies (8 atoms, 50 k-points, bands at 3 k-points): 19 s on 16 vCPUs (AMD EPYC).", "r²SCAN+rVV10 single point with independent-particle optics (8 atoms, 72 k-points, 123 bands, k·p interpolation between the k-points): 70 s on 4 vCPUs (AMD EPYC).", "r²SCAN+rVV10 single point with independent-particle optics (8 atoms, 72 k-points, 1 k-point for the optics, 38 empty bands): 26 s on 4 vCPUs (AMD EPYC).", "Together these used 11 vCPU-minutes."]}}